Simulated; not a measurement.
{"material": "ZrO2 with Sn on 6.25% of the cation sites and uncompensated vacancies on 3.12% of the O sites, stress-free", "series": ["ZrO2 with 2 Sn on cation sites and n uncompensated anion vacancies, in a cell of 32 formula units, stress-free: the number n changes", "Fluorite oxides with 2 Sn on cation sites and 2 uncompensated anion vacancies, in a cell of 32 formula units, stress-free: the host changes", "ZrO2 with 2 X on cation sites and 2 uncompensated anion vacancies, in a cell of 32 formula units, stress-free: the element X changes", "ZrO2 with n Sn on cation sites and 2 uncompensated anion vacancies, in a cell of 32 formula units, stress-free: the number n changes"], "method": "Plane-wave PAW DFT in our DFT code, with static nuclei, in a neutral periodic cell of 32 formula units, Zr30Sn2O62. Structures were searched with the learned potential PET-MAD, which also proposed the steps, and relaxed on r²SCAN+rVV10's forces at the k-point (¼, ¼, ¼). Values in r²SCAN, PBEsol and LDA are each relaxed again in that functional, on its own lattice, and HSE06's are single points on the r²SCAN+rVV10 structures. Energies, gaps and charges are taken on four k-points that include Γ, after a search for lower electronic states, which also tries spin in the main method, and in the others if the gap is narrow. A gap is between the last filled and the first empty level there, a defect's included. The smooth cutoff is centred at 570 eV, or 510 eV in HSE06. The cell's edges are free and its angles held, but for the monoclinic phase's own. The polar phase's long axis is a, its polar and spacer layers alternate along b, and its polar axis is c. Space groups are those of the pure oxides. Each phase was tested for a plateau by relaxing its atoms further, towards 0.001 eV/Å, and then its cell if they moved, and any fall of over 0.5 meV per formula unit was kept. The cations are in one fixed quasi-random arrangement. Coordinations are Hoppe's effective ones, with their weighted bond lengths. Uncompensated vacancies were put in one at a time, and r²SCAN+rVV10 tried each on every distinct site of each stress-free phase. The search for the tetragonal phase leans against forms in which Hf and Zr lose their eighth bond, and of two searches for a sevenfold phase, one that keeps it whole is preferred to one that half collapses. Two cells' levels are lined up by the mean electrostatic potential at their O atoms. There is no vibrational, surface or interface energy.", "known_errors": ["The checks against measurements give mean differences, for r²SCAN+rVV10 unless another method is named. Our marks were set beforehand. A value's is in brackets, and changes between compositions or stresses have to be within 50% of their size, with 80% going the right way.", "The polar phase's lattice constants, against measured ones of HfO2 with Ce, Y or Zr and of ZrO2: 0.6% off on 16 values (mark 1%). This met our marks.", "The HSE06 gap, against a film of Hf0.5Zr0.5O2: 6% too high on 1 value (mark 10%). This met our marks.", "The tetragonal phase's energy over the monoclinic's at 0 K, against the heats of that change in hot HfO2 and ZrO2: 28% too high on 2 values (mark 30%); the change is 98% off. This missed our marks.", "Whether the dopants with which one lab found a high remanent polarisation (Y, La, Sr, Ba, Nd, Sm and Er) favour polar over monoclinic HfO2, at 6.25%, more than those with a low one (Al, Ga, In, Mg, Co and Ni): 42 of 42 pairs go the right way. This met our marks. The order within either group wasn't tested.", "Which way HfO2's phases move with more Y, Sr, Ba, Mg or Ce, against experiment: 5 of 6 go the right way. This met our marks. The wrong one is Mg's.", "Other dopants weren't checked, nor the effects of vacancies or strain.", "VASP's r²SCAN+rVV10 differs by 6% on 23 energies (of 36 meV per formula unit on average).", "In undoped crystals, on 33 energies (of 47 meV per formula unit on average), the differences from the RPA are 6% for r²SCAN+rVV10, 33% for r²SCAN, 13% for PBEsol, 35% for LDA and 50% for HSE06.", "A doped cell's stress-free phases are searched twice, the second time harder. So a lower form may remain.", "Another quasi-random arrangement of the dopants changed 84 energies between phases by 24% on average, and 28 meV per formula unit at most."], "energy_over_the_polar_phase_meV_per_formula_unit": {"monoclinic (P2₁/c)": {"r²SCAN+rVV10": -16.3, "r²SCAN": -28.5, "PBEsol": -32.1, "LDA": -21.8, "HSE06": -36.7, "methods_agree_on_the_sign": "yes"}, "antipolar orthorhombic (Pbca)": {"r²SCAN+rVV10": -8.4, "r²SCAN": -3.5, "PBEsol": -7.0, "LDA": -9.9, "HSE06": 0.1, "methods_agree_on_the_sign": "too close to tell"}, "tetragonal (P4₂/nmc)": {"r²SCAN+rVV10": 5.4, "r²SCAN": 9.0, "PBEsol": 6.0, "LDA": -8.0, "HSE06": 9.9, "methods_agree_on_the_sign": "no"}}, "lowest_of_these": {"r²SCAN+rVV10": "monoclinic", "r²SCAN": "monoclinic", "PBEsol": "monoclinic", "LDA": "monoclinic", "HSE06": "monoclinic"}, "changes": {"from": "ZrO2 with Sn on 6.25% of the cation sites, stress-free", "the monoclinic (P2₁/c) phase's energy over the polar phase's, in meV per formula unit": {"r²SCAN+rVV10": 13.6, "r²SCAN": 17.3, "PBEsol": 15.4, "LDA": 12.8, "HSE06": 21.0, "methods_agree_on_the_sign": "yes"}, "the antipolar orthorhombic (Pbca) phase's energy over the polar phase's, in meV per formula unit": {"r²SCAN+rVV10": 4.1, "r²SCAN": 4.0, "PBEsol": 2.9, "LDA": 2.7, "HSE06": 4.3, "methods_agree_on_the_sign": "yes"}, "the tetragonal (P4₂/nmc) phase's energy over the polar phase's, in meV per formula unit": {"r²SCAN+rVV10": -19.8, "r²SCAN": -18.6, "PBEsol": -17.6, "LDA": -17.5, "HSE06": -18.2, "methods_agree_on_the_sign": "yes"}, "the polar phase's gap, in eV": {"r²SCAN+rVV10": -1.45, "r²SCAN": -1.43, "PBEsol": -1.19, "LDA": -1.26, "HSE06": -1.9, "methods_agree_on_the_sign": "yes"}, "the polar phase's last filled and first empty levels, in eV": {"HSE06": [1.6, -0.3]}}, "phases": {"polar orthorhombic (Pca2₁)": {"search": "The last vacancy had 63 distinct sites, and r²SCAN+rVV10 refined 6.", "r²SCAN+rVV10": {"a_b_c_A": [5.292, 5.046, 5.1], "volume_per_cation_site_A3": 34.04, "by_element": {"Sn": {"coordination": 4.9, "bond_A": 2.269, "bader_charge_e": 1.45}, "Zr": {"coordination": 6.5, "bond_A": 2.139, "bader_charge_e": 2.68}, "O": {"coordination": 3.3, "bond_A": 2.142, "bader_charge_e": -1.34}}, "mean_anion_shifts_from_fluorite_A": {"tetragonal_along_a": 0.361, "polar_along_c": 0.275, "antipolar_along_c": 0.277}, "rms_shift_from_the_pure_phase_A": 0.11}, "r²SCAN": {"a_b_c_A": [5.309, 5.059, 5.115]}, "PBEsol": {"a_b_c_A": [5.277, 5.037, 5.091]}, "LDA": {"a_b_c_A": [5.232, 5.001, 5.049]}, "gap_eV": {"r²SCAN+rVV10": 2.75, "r²SCAN": 2.77, "PBEsol": 2.36, "LDA": 2.34, "HSE06": 3.39}, "lowest_sites_found": [{"what": "anion vacancy", "bonded_sites": ["Sn", "Zr", "Zr"], "nearest_dopant_A": 2.0, "nearest_vacancy_A": 7.0}, {"what": "anion vacancy", "bonded_sites": ["Sn", "Zr", "Zr"], "nearest_dopant_A": 2.0, "nearest_vacancy_A": 7.0}]}, "monoclinic (P2₁/c)": {"search": "The last vacancy had 63 distinct sites, and r²SCAN+rVV10 refined 6.", "r²SCAN+rVV10": {"a_b_c_A": [5.281, 5.093, 5.243], "angles_deg": [90.0, 90.0, 98.4], "volume_per_cation_site_A3": 34.88, "by_element": {"Sn": {"coordination": 5.0, "bond_A": 2.262, "bader_charge_e": 1.48}, "Zr": {"coordination": 6.6, "bond_A": 2.137, "bader_charge_e": 2.67}, "O": {"coordination": 3.4, "bond_A": 2.141, "bader_charge_e": -1.34}}}, "r²SCAN": {"a_b_c_A": [5.326, 5.124, 5.239], "angles_deg": [90.0, 90.0, 98.7]}, "PBEsol": {"a_b_c_A": [5.291, 5.099, 5.226], "angles_deg": [90.0, 90.0, 98.9]}, "LDA": {"a_b_c_A": [5.231, 5.053, 5.196], "angles_deg": [90.0, 90.0, 98.7]}, "gap_eV": {"r²SCAN+rVV10": 2.75, "r²SCAN": 2.7, "PBEsol": 2.35, "LDA": 2.34, "HSE06": 3.45}, "last_filled_and_first_empty_levels'_shifts_from_the_polar_phase_eV": {"HSE06": [0.11, 0.16]}, "lowest_sites_found": [{"what": "anion vacancy", "bonded_sites": ["Sn", "Zr", "Zr"], "nearest_dopant_A": 2.1, "nearest_vacancy_A": 7.5}, {"what": "anion vacancy", "bonded_sites": ["Sn", "Zr", "Zr"], "nearest_dopant_A": 2.1, "nearest_vacancy_A": 7.5}]}, "antipolar orthorhombic (Pbca)": {"search": "The last vacancy had 63 distinct sites, and r²SCAN+rVV10 refined 6.", "r²SCAN+rVV10": {"a_b_c_A": [5.266, 5.011, 5.107], "volume_per_cation_site_A3": 33.7, "by_element": {"Sn": {"coordination": 5.0, "bond_A": 2.284, "bader_charge_e": 1.46}, "Zr": {"coordination": 6.7, "bond_A": 2.144, "bader_charge_e": 2.68}, "O": {"coordination": 3.4, "bond_A": 2.146, "bader_charge_e": -1.34}}}, "r²SCAN": {"a_b_c_A": [5.278, 5.027, 5.124]}, "PBEsol": {"a_b_c_A": [5.257, 5.003, 5.098]}, "LDA": {"a_b_c_A": [5.218, 4.966, 5.056]}, "gap_eV": {"r²SCAN+rVV10": 2.82, "r²SCAN": 2.79, "PBEsol": 2.43, "LDA": 2.44, "HSE06": 3.47}, "last_filled_and_first_empty_levels'_shifts_from_the_polar_phase_eV": {"HSE06": [-0.05, 0.03]}, "lowest_sites_found": [{"what": "anion vacancy", "bonded_sites": ["Sn", "Zr", "Zr"], "nearest_dopant_A": 2.0, "nearest_vacancy_A": 6.5}, {"what": "anion vacancy", "bonded_sites": ["Sn", "Zr", "Zr"], "nearest_dopant_A": 2.0, "nearest_vacancy_A": 6.5}]}, "tetragonal (P4₂/nmc)": {"search": "The last vacancy had 63 distinct sites, and r²SCAN+rVV10 refined 6.", "r²SCAN+rVV10": {"a_b_c_A": [5.209, 5.088, 5.089], "volume_per_cation_site_A3": 33.72, "by_element": {"Sn": {"coordination": 4.2, "bond_A": 2.192, "bader_charge_e": 1.45}, "Zr": {"coordination": 6.5, "bond_A": 2.145, "bader_charge_e": 2.69}, "O": {"coordination": 3.3, "bond_A": 2.148, "bader_charge_e": -1.35}}, "rms_shift_from_the_pure_phase_A": 0.17, "share_of_Hf_and_Zr_with_eight_bonds_of_those_that_vacancies_allow": 0.89}, "r²SCAN": {"a_b_c_A": [5.233, 5.1, 5.101]}, "PBEsol": {"a_b_c_A": [5.187, 5.079, 5.081]}, "LDA": {"a_b_c_A": [5.122, 5.04, 5.043]}, "gap_eV": {"r²SCAN+rVV10": 3.05, "r²SCAN": 3.04, "PBEsol": 2.66, "LDA": 2.64, "HSE06": 3.76}, "last_filled_and_first_empty_levels'_shifts_from_the_polar_phase_eV": {"HSE06": [0.15, 0.52]}, "lowest_sites_found": [{"what": "anion vacancy", "bonded_sites": ["Sn", "Zr", "Zr", "Zr"], "nearest_dopant_A": 2.1, "nearest_vacancy_A": 5.7}, {"what": "anion vacancy", "bonded_sites": ["Sn", "Zr", "Zr", "Zr"], "nearest_dopant_A": 2.1, "nearest_vacancy_A": 5.7}]}, "non-polar orthorhombic (Pbcn)": {"not_found": "The Pbcn phase wasn't found with fewer vacancies, so there was no cell to put these in."}}, "r²SCAN+rVV10_structure_of_the_polar_phase": {"cell_A": [[10.584, 0.0, 0.0], [0.0, 10.091, 0.0], [0.0, 0.0, 10.2]], "fractional_positions": {"Sn": "0.9993 0.9755 0.9955; 0.2427 0.4835 0.2554", "Zr": "0.0169 0.0106 0.4999; 0.9854 0.2409 0.2457; 0.9822 0.2442 0.7538; 0.0167 0.5163 0.0020; 0.0159 0.5064 0.4978; 0.9909 0.7396 0.2515; 0.9883 0.7383 0.7371; 0.2341 0.0157 0.2505; 0.2332 0.0055 0.7526; 0.2546 0.2383 0.9892; 0.2663 0.2381 0.5064; 0.2323 0.5110 0.7480; 0.2687 0.7433 0.0025; 0.2670 0.7411 0.4943; 0.5121 0.0141 0.0037; 0.5167 0.0093 0.5020; 0.4962 0.2431 0.2597; 0.4838 0.2461 0.7521; 0.5118 0.5119 0.9975; 0.5159 0.5129 0.4987; 0.4868 0.7457 0.2504; 0.4826 0.7440 0.7481; 0.7401 0.0113 0.2468; 0.7334 0.0125 0.7487; 0.7636 0.2464 0.9991; 0.7688 0.2437 0.5003; 0.7367 0.5091 0.2516; 0.7347 0.5131 0.7519; 0.7557 0.7439 0.0075; 0.7664 0.7446 0.4994", "O": "0.1441 0.1621 0.1362; 0.1163 0.1484 0.3801; 0.1350 0.1443 0.6303; 0.1073 0.1419 0.8812; 0.0551 0.4152 0.1811; 0.1835 0.4078 0.4472; 0.0634 0.4146 0.6835; 0.1809 0.4133 0.9302; 0.1324 0.6554 0.1209; 0.1210 0.6374 0.3713; 0.1329 0.6474 0.6207; 0.1133 0.6499 0.8711; 0.0677 0.9167 0.1896; 0.1854 0.9118 0.4300; 0.0662 0.9110 0.6811; 0.1891 0.9102 0.9308; 0.3862 0.1344 0.1265; 0.3690 0.1083 0.3762; 0.3867 0.1075 0.6277; 0.3610 0.1087 0.8757; 0.4329 0.3421 0.4326; 0.3147 0.3400 0.6868; 0.4271 0.3444 0.9343; 0.3977 0.6270 0.1161; 0.3712 0.6094 0.3724; 0.3824 0.6065 0.6229; 0.3635 0.6093 0.8721; 0.3244 0.8566 0.1750; 0.4347 0.8430 0.4304; 0.3162 0.8414 0.6765; 0.4375 0.8486 0.9231; 0.6371 0.1467 0.1274; 0.6199 0.1439 0.3767; 0.6346 0.1486 0.6262; 0.6073 0.1454 0.8783; 0.5571 0.4133 0.1807; 0.6801 0.4085 0.4268; 0.5659 0.4150 0.6829; 0.6818 0.4158 0.9296; 0.6377 0.6431 0.1276; 0.6193 0.6473 0.3756; 0.6353 0.6464 0.6256; 0.6129 0.6491 0.8764; 0.5718 0.9122 0.1766; 0.6861 0.9119 0.4289; 0.5681 0.9106 0.6778; 0.6912 0.9160 0.9323; 0.8877 0.1089 0.1175; 0.8683 0.1059 0.3729; 0.8857 0.1096 0.6226; 0.8508 0.1263 0.8646; 0.8120 0.3396 0.1816; 0.9320 0.3417 0.4274; 0.8155 0.3474 0.6754; 0.9276 0.3552 0.9265; 0.8830 0.6099 0.1248; 0.8670 0.6076 0.3744; 0.8837 0.6062 0.6237; 0.8657 0.6344 0.8760; 0.8210 0.8428 0.1798; 0.9380 0.8379 0.4353; 0.8198 0.8443 0.6829"}}, "run_times": ["one phase's search with PET-MAD, and its r²SCAN+rVV10 relaxations in our DFT code, 10 runs (96 atoms): 123 to 471 s each on 8 vCPUs (AMD EPYC, Intel Xeon).", "r²SCAN+rVV10 single points in our DFT code with a vacancy on each distinct site, and relaxations with steps from PET-MAD, 8 runs (94 to 95 atoms): 1,348 to 2,598 s each on 8 vCPUs (AMD EPYC, Intel Xeon).", "tighter r²SCAN+rVV10 relaxations of the phases in our DFT code, 4 runs (94 atoms): 91 to 209 s each on 8 vCPUs (AMD EPYC, Intel Xeon).", "r²SCAN+rVV10 single points in our DFT code, with a search for lower electronic states and Bader charges (94 atoms): 894 s on 8 vCPUs (AMD EPYC).", "the phases, bands and saddle relaxed again in r²SCAN, in our DFT code, with steps from PET-MAD (94 atoms): 1,052 s on 8 vCPUs (AMD EPYC).", "tighter r²SCAN relaxations of the phases in our DFT code (94 atoms): 159 s on 8 vCPUs (AMD EPYC).", "r²SCAN single points in our DFT code, with a search for lower electronic states (94 atoms): 368 s on 8 vCPUs (AMD EPYC).", "the phases, bands and saddle relaxed again in PBEsol, in our DFT code, with steps from PET-MAD (94 atoms): 738 s on 8 vCPUs (AMD EPYC).", "tighter PBEsol relaxations of the phases in our DFT code (94 atoms): 119 s on 8 vCPUs (AMD EPYC).", "PBEsol single points in our DFT code, with a search for lower electronic states (94 atoms): 201 s on 8 vCPUs (Intel Xeon).", "the phases, bands and saddle relaxed again in LDA, in our DFT code, with steps from PET-MAD (94 atoms): 825 s on 8 vCPUs (AMD EPYC).", "tighter LDA relaxations of the phases in our DFT code (94 atoms): 106 s on 8 vCPUs (AMD EPYC).", "LDA single points in our DFT code, with a search for lower electronic states (94 atoms): 194 s on 8 vCPUs (Intel Xeon).", "HSE06 single points in our DFT code, with a search for lower electronic states (94 atoms): 64 s on one H100."]}